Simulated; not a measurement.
{"formula": "MgPd3Zn3", "space_group": "R-3m", "property": "plasma frequency and Fermi velocity", "method": {"name": "r²SCAN", "program": "The DFT code and BoltzTraP2 26.3.1", "known_error": "In our tests on 28 metals, its plasma frequencies missed the measured ones by 13% in the median and were mostly too high, most of all in the magnets Fe and FeSn, at 1.7 and 2.6 times the measured."}, "notes": ["BoltzTraP2 interpolated the bands from 1469 irreducible k-points. The sums over the Fermi surface are at 300 K, without spin–orbit coupling. The plasma frequency is Drude's, unscreened. All electrons are taken to have one mean free path λ, which isn't calculated. Correlations that make electrons heavier are left out."], "structure": {"cell": {"a": 8.614, "c": 5.165}, "sites": [["Mg", "3a", 0, 0, 0], ["Pd", "9d", 0.5, 0, 0.5], ["Zn", "9e", 0.5, 0, 0]], "relaxed_in": "r²SCAN", "starting_structure": "a calculated one from the Alexandria database"}, "values": {"plasma_frequency_eV": 5.41, "rms_fermi_velocity_1e5_m_per_s": 6.83, "resistivity_times_mean_free_path_1e-16_ohm_m2": 12.9, "lowest_plasma_frequency_eV": 5.31, "highest_plasma_frequency_eV": 5.62, "resistivity_times_mean_free_path_along_best_axis_1e-16_ohm_m2": 12.1, "resistivity_times_mean_free_path_along_worst_axis_1e-16_ohm_m2": 13.3}, "ground_state": {"method": "r²SCAN", "program": "dft", "energy_above_hull_meV_per_atom": 58, "magnetic_order": "none"}, "notes_on_the_results": {"notes": ["The plasma frequency is 5.31 eV in the ab plane and 5.62 along c, with a root mean square of 5.41. On their own k-mesh, these sums have 0.38 states per eV and atom at the Fermi level.", "The resistivity times λ is 13.3 × 10⁻¹⁶ Ω m² in the ab plane and 12.1 along c, with a harmonic mean of 12.9."]}, "run_times": {"this_property": ["r²SCAN single point with band energies, 2 runs (7 atoms, 8×8×8 k-mesh): 15 s (bands at 85 k-points) and 23 s (bands at 231 k-points) on 4 vCPUs (AMD EPYC).", "r²SCAN single point with band energies, 5 runs (7 atoms, 8×8×8 k-mesh): from 9 s (bands at 320 k-points) to 17 s (bands at 1,469 k-points) on 16 vCPUs (AMD EPYC), summing to 59 s.", "BoltzTraP2, band interpolation and Boltzmann transport, 4 runs (7 atoms, 4 bands): from 10 s (231 irreducible k-points) to 23 s (1,469 irreducible k-points) on 4 vCPUs (AMD EPYC), summing to 55 s.", "Together these used 22 vCPU-minutes."]}}